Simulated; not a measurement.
{"formula": "BiMgZnO4", "space_group": "Imma", "property": "refractive index and optical absorption", "method": {"name": "r²SCAN by independent particles, moved to HSE06's gap, without excitons, local fields, phonons or spin–orbit coupling", "program": "dft", "known_error": "We have no test on magnets, and in our tests on 54 other crystals with direct gaps over 1.2 eV, it missed the refractive index measured below the gap by 3% on average."}, "notes": ["The onsets share the error of HSE06's gap. We have no test on such magnets, and in our tests on 44 magnetic insulators of 3d metals HSE06 missed the measured gap by 0.7 eV on average.", "The remaining notes are on the crystal's structure and ground state.", "The gap of an oxide of Zn, Cd, In or tetravalent Sn in r²SCAN is often half the real one.", "r²SCAN can choose the wrong magnetic order, or give one to a crystal that really has none."], "caution": "Some of these results are doubtful; see the notes after them.", "structure": {"cell": {"a": 6.204, "b": 6.528, "c": 8.766}, "sites": [["Bi", "4a", 0, 0, 0], ["Mg", "4c", 0.25, 0.25, 0.25], ["Zn", "4e", 0, 0.25, 0.6345], ["O", "8h", 0, 0.0213, 0.2503], ["O", "8i", 0.2487, 0.25, 0.0103]], "relaxed_in": "r²SCAN", "starting_structure": "a calculated one from the Alexandria database"}, "values": {"refractive_index_at_long_wavelengths": 3.07, "electronic_permittivity": 9.42, "refractive_index_at_589_nm": 1.17, "refractive_index_at_589_nm_by_polarisation": {"along a": 1.54, "along b": 1.09, "along c": 0.74}, "birefringence_at_long_wavelengths": 0.649, "birefringence_at_589_nm": 0.802, "abbe_number": null, "onset_of_direct_absorption_at_1_per_μm_eV": 1.11, "onset_above_band_gap_eV": 0.33, "onset_of_direct_absorption_at_10_per_μm_eV": 1.2, "direct_absorption_at_589_nm_per_μm": 1.7, "efficiency_of_an_ideal_solar_cell_0.5_μm_thick_by_direct_absorption_percent": 17.2}, "ground_state": {"method": "r²SCAN", "program": "dft", "energy_above_hull_meV_per_atom": 128, "magnetic_order": "antiferromagnetic"}, "notes_on_the_results": {"notes": ["Every transition is moved up by 0.75 eV, which makes the least direct gap 1.01 eV, as in HSE06. The band gap in HSE06 is 0.78 eV, and without phonons nothing is absorbed between the two.", "The transition across r²SCAN's least direct gap is weak: its Kane energy 2|p|²/m is 0.03 eV, as a mean over polarisations (0.00 along a, 0.00 along b and 0.08 along c). The first transition at that point whose mean Kane energy is 1 eV or more lies 0.19 eV higher.", "Some polarisation reaches 1 per μm at 1.05 eV, and at 1.18 eV all of them do, a spread of 0.13 eV. By axis, it is first reached at 1.18 eV along a, 1.09 eV along b and 1.05 eV along c.", "Up to 8 eV, the mean ε₂, smoothed by 0.1 eV, has peaks of 32 at 1.3 eV and 3.4 at 4.4 eV.", "Light of 589 nm lies above the direct gap, so the index there is the real part of a complex one, which we haven't tested and which can change fast with the wavelength. The mean index rises by 1.4230 from 656 to 486 nm, for an Abbe number of 0.1, which doesn't count, since the crystal absorbs at or near those wavelengths.", "Sunlight (AM1.5G) offers 55.5 mA/cm² above the band gap of 0.78 eV, of which a film 500 nm thick on a mirror, with no reflection at its front, absorbs 38.0 by direct transitions. With only the radiative loss of a perfect absorber with that gap, a film's efficiency would be 17.2%. That is as uncertain as the absorption near the edge.", "The shift exceeds the gap that it corrects, so the strength of the absorption near the edge is uncertain. Where that absorption is strong, the index is uncertain too, even at long wavelengths. In a magnet one shift for all transitions is crude, and those within an ion's own shell, which colour many such crystals, are missing. If p, d or f levels of Bi form a band edge, spin–orbit coupling mixes them, which can brighten a weak or forbidden transition, though not one that parity forbids, and can shrink the spread between polarisations.", "The remaining notes are on the crystal's structure and ground state.", "By the formula's charges, its Bi has a partly filled s shell, so in the real crystal those ions may split into two valences, and have no moments. In our tests the lowest forms of BaBiO₃, SrBiO₃ and BiO₂ had two Bi sites and no moments."]}, "run_times": {"this_property": ["HSE06 single point with band energies (28 atoms, 24 k-points, bands at 6 k-points, spin-polarised): 58 s on 16 vCPUs (AMD EPYC).", "r²SCAN single point with independent-particle optics (28 atoms, 256 k-points, 201 bands, k·p interpolation between the k-points, spin-polarised): 1.9 min on 16 vCPUs (AMD EPYC).", "r²SCAN single point with independent-particle optics (28 atoms, 256 k-points, 1 k-point for the optics, 32 empty bands, spin-polarised): 50 s on 16 vCPUs (AMD EPYC).", "Together these used 58 vCPU-minutes."]}}